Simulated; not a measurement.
{"formula": "ScSn2", "space_group": "I4_1/amd", "property": "optical response and colour of a metal", "method": {"name": "r²SCAN", "program": "dft", "known_error": "In our tests on 21 metals, its reflectance near 633 nm missed the measured one by 4 percentage points in the median, but by 19 to 28 in copper, TiN and AuAl₂, and in an earlier test by 38 in VN."}, "notes": ["The spectrum is that of independent particles, without local fields or spin–orbit coupling. The free electrons' damping isn't calculated, but taken as 0.1 eV. The transitions between bands are smeared by 0.1 eV, and their lifetimes, which would smooth peaks and dips, are left out.", "A reflectance is a flat surface's at normal incidence, and the colour is that of its mirror reflection in daylight. They and ε are means over polarisations. The film is free-standing and has that mean ε, and the sunlight is AM1.5G. The sphere is far smaller than the wavelength, and a value for a range is a mean over photon energy.", "The lowest plasmon is taken as the first energy at which ε₁ rises through zero with an ε₂ under 2, or under 5 if that zero is sharp. The strongest peak of energy loss can lie far higher. Over 8 eV ε₁ often grazes zero, so the plasmon can be many eV wide, and another zero could have counted. Its energy hasn't been tested against measurement."], "structure": {"origin_choice": 2, "cell": {"a": 4.241, "c": 31.386}, "sites": [["Sc", "8e", 0, 0.25, 0.0491], ["Sn", "4a", 0, 0.75, 0.125], ["Sn", "4b", 0, 0.25, 0.375], ["Sn", "8e", 0, 0.25, 0.2174]], "relaxed_in": "r²SCAN", "starting_structure": "a measured one from the Crystallography Open Database"}, "values": {"unscreened_plasma_energy_of_free_electrons_eV": 4.3, "least_unscreened_plasma_energy_over_polarisations_eV": 2.91, "polarisation_of_plasmon_and_onset": "across c", "lowest_plasmon_eV": 14.55, "interband_onset_eV": null, "reflectance_percent": {"450 nm": 55, "550 nm": 58, "633 nm": 61, "650 nm": 60}, "permittivity_at_633_nm": {"ε1": -5.0, "ε2": 24}, "interband_ε2": {"0.5 eV": 107, "0.75 eV": 62, "1 eV": 41, "1.25 eV": 34, "1.5 eV": 31, "2 eV": 23, "3 eV": 18, "5 eV": 9.7}, "plasmonic_quality_−ε1/ε2_at_633_nm": 0.21, "colour_CIELAB": {"L*": 81, "a*": 2, "b*": 3, "C*": 3}, "sunlight_absorbed_by_an_opaque_piece_percent": 35, "daylight_through_a_10_nm_film_percent": 21, "width_of_hyperbolic_range_eV": 0.0, "absorption_of_a_small_sphere_in_water_um2_per_um3": {"400 to 700 nm": 13, "700 to 1350 nm": 4.4}, "mean_interband_ε2_from_800_to_2500_nm": 51}, "ground_state": {"method": "r²SCAN", "program": "dft", "energy_above_hull_meV_per_atom": 0, "magnetic_order": "none"}, "notes_on_the_results": {"notes": ["The free electrons' plasma energy is 4.30 eV (4.9 across c and 2.9 along c). The plasmon is given for light polarised across c, where the crystal conducts best. With the transitions between bands, the lowest plasmon lies at 14.55 eV, where that polarisation's ε₁ rises through zero and ε₂, with the free electrons' part, is 0.13.", "For light polarised across c, the ε₂ of the transitions between bands is already over 1 at 0.3 eV, the lowest energy that is looked at, so no onset is given. A clear window, in which it stays under 1 just above the plasmon, is looked for only where the plasmon lies under 5 eV.", "At 633 nm, depending on the polarisation, it reflects 59% across c and 65% along c, a contrast of 6 points.", "The absorption of a small sphere of it in water has no strong, clear peak between 0.5 and 5 eV, but rises to 51 μm² per μm³ by 5 eV. The sphere's plasmon needs ε₁ near −3.5 and a small ε₂.", "From 0.34 eV to 0.48 eV, ε₁ is negative for one polarisation and positive for another. But to count as hyperbolic it has to be larger in size than ε₂ in both, and no such range is 0.05 eV wide. Within that stretch it comes nearest at 0.40 eV, where ε is −111 + 137i across c and 11 + 150i along c."]}, "run_times": {"this_property": ["r²SCAN single point with independent-particle optics (12 atoms, 200 k-points, 99 empty bands): 29 min on 4 vCPUs (Intel Xeon)."]}}